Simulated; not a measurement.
{"formula": "RbYS2", "space_group": "R-3m", "property": "point defect", "of": {"defect": "Zr on Y's site"}, "method": {"name": "HSE06 supercell at one k-point, with the atoms held where r²SCAN+rVV10 left them after a search in PBEsol, and corrected for its size", "program": "VASP 6.6.1, with our DFT code for the band gap and the permittivities, and pydefect 0.10.1 for the correction"}, "notes": ["Charges from +1 to −3 were calculated, in a supercell of 48 atoms whose images lie 11.4 Å apart. There, at one mean-value k-point, away from Γ, VASP relaxed 18 defect structures with PBEsol, and then, with r²SCAN+rVV10, the best at each charge that the defect held. A relaxation stops, often at its first step in the second functional, once it is predicted to gain under 4 meV more in the first or 8 meV in the second, and that gain is counted. One that runs out of steps may have up to 50 meV left. The size correction (after Kumagai and Oba) uses a static permittivity of 7.2 to 12.4 by axis.", "VASP then ran HSE06 on four of the defect's structures and on the perfect cell, with the atoms held. Those are the states that were stable in r²SCAN or might become so, with any other spin that lay lowest in PBEsol but that neither of the two could hold, and the hybrid hasn't tested any other charge. The valence-band top is the perfect cell's highest level, moved by r²SCAN's step from its k-point to the true top, and the gap of 3.3 eV is HSE06's by our DFT code.", "Where Zr has a partly filled d or f shell, its levels are less sure, since its structures and spins come from semilocal functionals, and a hybrid too can misplace such a shell.", "Only the nearest neighbours are listed, so longer bonds may be left out.", "The remaining notes are on the crystal's structure and ground state.", "The gap in r²SCAN+rVV10 is typically 20 to 30% too narrow, by our tests."], "caution": "Some of these results are doubtful; see the notes after them.", "structure": {"cell": {"a": 4.046, "c": 22.828}, "sites": [["Rb", "3a", 0, 0, 0], ["Y", "3b", 0, 0, 0.5], ["S", "6c", 0, 0, 0.2313]], "relaxed_in": "r²SCAN+rVV10", "starting_structure": "a measured one from the Crystallography Open Database"}, "values": {"host_band_gap_eV": 3.27, "stable_charges": [1, 0], "further_charges_may_be_stable": true, "transition_levels": [{"charges": "+1/0", "above_valence_band_eV": 2.73, "below_conduction_band_eV": 0.53}]}, "ground_state": {"method": "r²SCAN+rVV10", "program": "our DFT code", "energy_above_hull_meV_per_atom": 0, "magnetic_order": "none"}, "notes_on_the_results": {"notes": ["As the Fermi level rises through the gap, the defect's charge goes from +1 to 0. (+1/0) lies 2.73 eV above the valence-band top and 0.53 eV below the conduction-band bottom. No negative state was found to be stable in the gap (but no starting structure put a second electron into the first one's distortion).", "Counting from the valence-band top, the study from r²SCAN+rVV10's energies, in the same gap, has (+1/0) at 2.51 eV. That study's energy at a charge of 0 isn't plain r²SCAN's, whose self-interaction tends to spread a carrier. The trapped electron's energy is taken from its orbital, as calculated in the same structure without that carrier.", "At a charge of +1, it has 6 S at 2.62 Å, where Y had 6 S at 2.76 Å. At a charge of 0, with one unpaired electron and 80% of the atoms' spin on one Zr, it has 6 S at 2.64 to 2.69 Å, where Y had 6 S at 2.76 Å.", "With self-interaction taken out, the study in r²SCAN traps an electron 0.76 eV from the conduction-band bottom, at a charge of 0. Methods can differ by half an eV or more on such a carrier, even on one structure.", "HSE06 often makes so wide a gap too narrow, by a few tenths of an eV or, in the widest, by over 2 eV, so levels may lie further from one edge or both than is given, and one just inside the true gap may be missed."], "on_the_method": {"known_error": "Twenty donors' levels were 0.13 eV from measured ones on average, but the eight deeper than 0.1 eV were 0.3 off and the worst 1.2."}}, "run_times": {"this_property": ["Our DFT code, r²SCAN single point, 2 runs (4 atoms): 4 s (100 k-points) and 6 s (392 k-points) on 4 vCPUs (AMD EPYC).", "Our DFT code, r²SCAN single point with band energies, 2 runs (4 atoms, 100 k-points): 4 s (bands at 8 k-points) and 6 s (bands at 68 k-points) on 4 vCPUs (AMD EPYC).", "Our DFT code, HSE06 single point (4 atoms, 100 k-points): 10 s on 16 vCPUs (AMD EPYC).", "Our DFT code, r²SCAN single point with band energies (4 atoms, 196 k-points, bands at 4 k-points): 5 s on 4 vCPUs (AMD EPYC).", "Our DFT code, r²SCAN DFPT Γ-point phonons, permittivity and Born charges with their ground state (4 atoms, 100 k-points, further k-points of its own for the field's response): 23 s on 4 vCPUs (AMD EPYC).", "pydefect, finite-size charge corrections, 28 runs: 2 to 3 s each on 4 vCPUs, summing to 57 s.", "Its runs, timed or not, include those on the perfect crystal, and the semilocal search for the defect's structures."]}}